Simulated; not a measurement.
{"formula": "CuNiSbS3", "space_group": "P2_12_12_1", "property": "point defect", "of": {"defect": "Ni vacancy"}, "method": {"name": "r²SCAN supercell at one k-point, searched from several starting structures in PBEsol, corrected for its size, and set against HSE06's band edges", "program": "VASP 6.6.1, with our DFT code for the band edges and the permittivity, and pydefect 0.10.1 for the correction", "known_error": "This sort of defect wasn't checked systematically, but donors' levels deeper than 0.1 eV were 0.4 eV from measured ones on average, and anion vacancies' 0.6 eV; formation energies were 0.5 eV off for Schottky and Frenkel pairs, nearly all in halides, and a like calculation of neutral oxygen vacancies was 0.8 eV off."}, "notes": ["Charges from +2 to −2 were calculated, in a supercell of 96 atoms whose images lie 12.3 Å apart. There, at one mean-value k-point, away from Γ, VASP relaxed 28 defect structures with PBEsol, and then, with r²SCAN, the best at each charge that the defect held. A relaxation stops, often at its first step in the second functional, once it is predicted to gain under 4 meV more in the first or 8 meV in the second, and that gain is counted. One that runs out of steps may have up to 50 meV left. The size correction (after Kumagai and Oba) uses a static permittivity of 22 to 29 by axis, from our DFT code's perturbation theory with r²SCAN. That functional gives this crystal a direct gap of only 0.50 eV, so the permittivity is a rough one, from a coarse k-mesh that avoids the points of high symmetry.", "At a charge of 0 or above, the vacancy's holes can bond the anions around it in many ways. So further starting structures brought those anions together, or moved one towards the empty site. The most promising new structures, if any, were also relaxed in r²SCAN, and count where it finds them clearly lower. A still lower one isn't ruled out.", "The remaining notes are on the crystal's structure and ground state.", "r²SCAN puts Cu's and Ag's filled d levels too high, so such a compound's gap is typically 0.6 to 1.1 eV too narrow, and can close."], "caution": "Some of these results are doubtful; see the notes after them.", "values": {"host_band_gap_eV": 1.42, "stable_charges": null, "transition_levels": [{"charges": "0/-2", "above_valence_band_eV": null, "below_conduction_band_eV": null}], "formation_energy_with_fermi_level_at_valence_band_top_eV": {"+2": 1.85, "0": null, "-1": 2.42, "-2": 2.64}, "formation_energy_with_fermi_level_in_mid_gap_eV": null, "growth_for_these_energies": {"favours_the_defect": "most", "chemical_potentials_from_elements_at_0_K_eV": {"Ni": -0.63}, "in_equilibrium_with": ["solid Ni₃S₄ from the Materials Project", "solid Sb₂S₃ from the Materials Project", "solid Cu₉Sb₄S₁₂ (structure by analogy)"]}, "opposite_growth": {"chemical_potentials_from_elements_at_0_K_eV": {"Ni": -0.45}, "in_equilibrium_with": ["solid Cu₉Sb₄S₁₂ (structure by analogy)", "solid NiSbS from the Materials Project", "solid NiS"], "adds_to_formation_energy_eV": 0.18}}, "structure": {"cell": {"a": 4.907, "b": 7.44, "c": 12.326}, "sites": [["Cu", "4a", 0.0201, 0.1209, 0.4366], ["Ni", "4a", 0.0081, 0.6291, 0.7488], ["Sb", "4a", 0.0458, 0.1275, 0.1331], ["S", "4a", 0.2146, 0.1253, 0.9094], ["S", "4a", 0.223, 0.6296, 0.9075], ["S", "4a", 0.2191, 0.3768, 0.7045]], "relaxed_in": "r²SCAN", "starting_structure": "a calculated one from the Materials Project"}, "ground_state": {"method": "r²SCAN", "program": "our DFT code", "energy_above_hull_meV_per_atom": 0, "magnetic_order": "none"}, "notes_on_the_results": {"notes": ["Aligned by the mean electrostatic potential, HSE06's valence-band top lies 0.59 eV below r²SCAN's, and its conduction-band bottom 0.35 eV above r²SCAN's, whose gap is 0.48 eV with the supercell's settings. These values leave out spin–orbit coupling, which narrows the ground state's gap by 0.02 eV. Unless it is said below, a deep level stays put while those edges move, so its depth changes by that edge's shift.", "It isn't known whether the defect can turn positive.", "At a charge of −2, its 4 nearest S (at first 2.23 Å away) move about 0.1 Å outwards. At a charge of 0, its 4 nearest S (at first 2.23 Å away) move by up to 0.2 Å outwards and 0.2 Å inwards, and two S have formed a bond of 2.32 Å.", "The following capture's numbers are only for information, and aren't settled, since the energy of one of its two charges isn't. At a charge of −1 the defect can capture a hole from the valence-band top, which frees 0.73 eV. Its luminescence isn't settled, since with the atoms held the charge of 0 came out below its relaxed state, so these numbers are only for information. The relaxation is −0.47 eV within the cell, and −0.45 eV with the correction for its size, which would put the emission's peak at 1.18 eV. This capture is at the level (0/−1), 0.73 eV above the valence-band top and 0.69 eV below the conduction-band bottom. That isn't among the levels above, since the state at a charge of −1 misses being stable by 0.26 eV where it comes nearest. In that state, with one unpaired electron, its 4 nearest S (at first 2.23 Å away) move about 0.1 Å outwards.", "These further numbers aren't settled. A state at a charge of +1 isn't counted, since a carrier is too loosely held for this method to be trusted on its energy. If it is counted, then by r²SCAN's own states, at +2, +1, 0, −1 and −2, (+1/0) lies 0.00 eV above the valence-band top. A carrier in a wide orbital is counted from its band edge there, and moves with it from r²SCAN to HSE06. The energy of so spread a hole depends on the cell. At its one k-point, the perfect crystal's highest filled level lies 0.06 eV below the valence-band top.", "At a charge of 0 the search missed a lower structure, that of the next charge, so its energy and levels aren't settled. That charge may be the lowest in mid-gap, so the energy there isn't settled. With the Fermi level at the valence-band top, Cu on Ni's site and a distant vacancy of Cu together cost 0.7 eV less, so there this vacancy may turn into such a pair.", "These numbers aren't settled, and are only for information. The charges that came out stable are 0 and −2. With the Fermi level at the valence-band top, the formation energy came out at 1.70 eV at a charge of 0. Counted from the valence-band top, the runs put the level (0/−2) at 0.47 eV. In mid-gap the formation energy came out at 1.22 eV.", "With the Fermi level less than 0.10 eV below the conduction-band bottom its energy is below zero, so it would form until it had pushed the Fermi level back.", "At a charge of +2, where it isn't stable, the last carriers may be the band's own, which only so small a cell holds near the defect."]}, "run_times": {"this_property": ["Our DFT code, r²SCAN single point (24 atoms, 24 k-points): 29 s on 4 vCPUs (AMD EPYC).", "Our DFT code, HSE06 single point with band energies (24 atoms, 54 k-points, bands at 5 k-points): 7.3 min on 32 vCPUs (AMD EPYC).", "Our DFT code, r²SCAN single point with band energies (24 atoms, 48 k-points, bands at 4 k-points): 46 s on 4 vCPUs (AMD EPYC).", "Our DFT code, r²SCAN DFPT permittivity and Born charges with their ground state (24 atoms, 30 k-points): 20 min on 16 vCPUs (AMD EPYC).", "Our DFT code, r²SCAN DFPT Γ-point phonons with their ground state (24 atoms, 30 k-points): 3.2 h on 16 vCPUs (AMD EPYC).", "pydefect, finite-size charge corrections, 24 runs: 2 to 4 s each on 4 vCPUs (AMD EPYC), summing to 60 s.", "Its runs, timed or not, include those on the perfect crystal, and any on an element, but not those behind its hull of competing phases."]}}